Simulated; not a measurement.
{"formula": "Ce4Fe3B6", "space_group": "R-3m", "property": "altermagnetism and spin splitting", "method": {"name": "r²SCAN", "program": "dft", "known_error": "Its classing of a given order agreed with a second analysis for all 137 antiferromagnets in our tests, so it is as sure as the calculated order and structure."}, "notes": ["The remaining notes are on the crystal's structure and ground state.", "r²SCAN leaves the 4f electron of trivalent Ce at the Fermi level, which can make an insulator a metal. A partly filled 4f shell has several states in r²SCAN, and a calculation can end in one that is up to 0.1 eV per atom above the lowest. r²SCAN puts the magnetic metals Cr, Fe and Co too low in energy beside many of their compounds, so one that has been made can seem unstable, most of all where that element is among its competing phases.", "r²SCAN can give a metal moments that are too large, or that the real one lacks, and can choose the wrong order."], "structure": {"cell": {"a": 5.264, "c": 22.427}, "sites": [["Ce", "6c", 0, 0, 0.2591], ["Ce", "6c", 0, 0, 0.4071], ["Fe", "3a", 0, 0, 0], ["Fe", "6c", 0, 0, 0.1117], ["B", "18g", 0.3319, 0, 0.5]], "relaxed_in": "r²SCAN", "starting_structure": "a calculated one from the Materials Project"}, "values": {"is_altermagnet": false, "largest_spin_moment_within_a_sphere_μB": 3.13}, "ground_state": {"method": "r²SCAN", "program": "dft", "energy_above_hull_meV_per_atom": 18, "magnetic_order": "antiferromagnetic"}, "notes_on_the_results": {"notes": ["In the calculated order, Fe spins are parallel out to 2.50 Å, and opposed in all of the Fe2–Fe2 pairs at 3.91 Å and in none at 5.01 Å. In the calculated order, Ce spins are parallel out to 3.32 Å, and opposed in all of the Ce2–Ce2 pairs at 4.17 Å and in none at 4.49 Å. An element's sites are numbered as they come in the structure. The real crystal's pattern can be another.", "It isn't an altermagnet, since a translation takes one spin's atoms to the other's, which makes the two spins' bands the same at every k-point. None of the orders that were searched is one."]}}